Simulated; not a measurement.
{"formula": "BeSiP2", "space_group": "I-42d", "property": "surface energy and band edges", "of": {"face": "(1 0 1)", "terminations": ["half a plane of P, with Be at 0.57 Å beneath it as cut", "half a plane of P, with Be at 0.57 Å beneath it as cut"]}, "method": {"name": "r²SCAN on a slab, with HSE06 for the band edges that are marked so", "program": "dft", "known_error": "In our tests on ten faces, ionisation energies were on average 0.4 eV off in HSE06 and 0.8 in r²SCAN, and up to 1.1 and 1.7 too low (MgO), and seven faces' affinities 0.3 and 0.4 eV off on average, and up to 0.9 and 1.2; the surface energy is untested."}, "notes": ["The band edges are the crystal's own, and leave out the face's states in the gap, which either side may hold.", "The cut leaves half of one plane on each side, and a face that ends in a whole plane can have very different values.", "The cut breaks 10.3 Be–P (2.17 Å) and 3.4 Si–P (2.25 Å) bonds per nm², for the two new faces together.", "The slab's two sides end in the same planes, but their atoms may lie differently, so its energy and stress are their means, and any pair of numbers has one for each.", "The slab is bare and stoichiometric. A learned potential (PET-OMat) chose its cut and starting positions, from which r²SCAN relaxed it, with its middle held. A reconstruction may have been missed.", "The remaining notes are on the crystal's structure and ground state.", "The gap in r²SCAN is typically 20 to 30% too narrow, by our tests."], "structure": {"cell": {"a": 5.117, "c": 10.201}, "sites": [["Be", "4a", 0, 0, 0], ["Si", "4b", 0, 0, 0.5], ["P", "8d", 0.2367, 0.25, 0.125]], "relaxed_in": "r²SCAN", "starting_structure": "a calculated one from the Alexandria database", "slab": {"atoms": 80, "thickness_A": 22.9, "surface_cell": {"a": 6.25, "b": 9.56, "gamma": 102.5}}}, "values": {"mean_surface_energy_J_per_m2": 1.4, "ionisation_energy_eV": [5.28, 5.27], "electron_affinity_eV": [3.82, 3.8], "ionisation_energy_hse06_eV": [5.54, 5.52], "electron_affinity_hse06_eV": [3.67, 3.65], "empty_surface_states_below_conduction_bottom_eV": 0.53, "mean_tensile_surface_stress_averaged_over_directions_N_per_m": 3.1, "outer_atoms_move_out_from_slab_middle_A": [{"P": -0.18}, {"P": -0.12}]}, "ground_state": {"method": "r²SCAN", "program": "dft", "energy_above_hull_meV_per_atom": 0, "magnetic_order": "none"}, "notes_on_the_results": {"notes": ["Relaxing forms new P–P bonds of 2.36 Å.", "Another cut of this face gives 1.6 J/m², as the mean of its two sides.", "Another cut of this face gives 1.42 J/m²."]}, "run_times": {"this_property": ["The learned potential PET-OMat, first guess at the structure, which DFT may not use (8 atoms): 10 s on 4 vCPUs (AMD EPYC).", "The learned potential PET-OMat, screening and relaxations of candidate slabs, 3 runs (at most 128 atoms): from 39 s (1 face) to 3.0 min (13 faces) on 16 vCPUs (AMD EPYC), summing to 4.8 min.", "r²SCAN relaxation in a fixed cell, 11 runs (cell with vacuum): from 9 s (24 atoms, 9 k-points, 5 steps) to 64 s (40 atoms, 48 k-points, 6 steps) on 16 vCPUs (AMD EPYC), summing to 5.3 min.", "r²SCAN single point, 9 runs: from 7 s (8 atoms, 112 k-points) to 53 s (8 atoms, 1,485 k-points) on 4 vCPUs (AMD EPYC), summing to 2.9 min.", "r²SCAN single point, 19 runs: from 9 s (48 atoms, 4 k-points, cell with vacuum) to 74 s (40 atoms, 99 k-points, cell with vacuum) on 16 vCPUs (AMD EPYC), summing to 8.9 min.", "r²SCAN single point with band energies, 4 runs (cell with vacuum): from 37 s (40 atoms, 16 k-points, bands at 20 k-points) to 77 s (80 atoms, 12 k-points, bands at 17 k-points) on 16 vCPUs (AMD EPYC), summing to 4.0 min.", "r²SCAN single point with band energies, 2 runs (8 atoms, bands at 1 k-point): 5 s (147 k-points) and 6 s (75 k-points) on 4 vCPUs (AMD EPYC).", "HSE06 single point with band energies (8 atoms, 147 k-points, bands at 2 k-points): 31 s on 16 vCPUs (Intel Xeon).", "HSE06 single point, 5 runs (cell with vacuum): from 46 s (24 atoms, 4 k-points) to 12 min (48 atoms, 8 k-points) on 16 vCPUs (AMD EPYC), summing to 28 min.", "Together these used 14 vCPU-hours.", "These runs were for 6 cuts of its faces together."]}}